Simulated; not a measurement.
{"formula": "C6H4CuN4O2", "space_group": "P2_12_12_1", "property": "orbital make-up of the electronic states", "method": {"name": "r²SCAN+rVV10, with Löwdin's projections of the states", "program": "our DFT code", "known_error": "In our tests on 61 crystals, our DFT code and VASP agreed within 0.05 eV on a centre and 1 point on a share nine times in ten, but another choice of orbitals often changes a share by 10 to 60% of itself, and typically moves a centre by 0.1 eV, or by 0.3 for an early metal's d and 0.7 for a metal's p."}, "notes": ["Our DFT code projects the states on free atoms' orbitals, made orthogonal by Löwdin's method, and our own script averages over energy, so counts and shares are approximate.", "A shell's centre is the mean energy of the middle 80% of its filled states, over all its element's atoms, and its marks are the means around their 10% and 90% points. Its count includes its share of the bonds, so a formally empty shell has one too.", "Energies are from the valence-band top, and states are counted down to −12 eV. A shell may have gaps between its marks, so its centre is a mean and needn't be a level. Weight in a distant band can pull a mark far out, and the centre too.", "The shares of the highest filled and the lowest empty state are means over any states that are degenerate with them. Those within 0.3 eV can differ, since a flatter band nearby can outweigh that state.", "The rest of the states lies in shells that aren't named, such as most elements' outer s, or in no orbital, as between the atoms. Most metals' empty p shells aren't projected on, so their neighbours' counts and shares take in part of that weight.", "The remaining notes are on the crystal's structure and ground state.", "r²SCAN makes azides too stable beside N₂. So an azide can seem stable though the real one would release energy by giving off N₂.", "Without a U, the gap in r²SCAN+rVV10 of a compound with moments on an open d shell can be several times too narrow.", "r²SCAN+rVV10 can choose the wrong magnetic order, or give one to a crystal that really has none."], "caution": "Some of these results are doubtful; see the notes after them.", "values": {"filled_shells": {"Cu 3d": {"electrons_per_atom": 9.3, "centre_eV": -2.3, "lower_mark_eV": -4.5, "upper_mark_eV": -0.6}, "C 2p": {"electrons_per_atom": 2.5, "centre_eV": -5.51, "lower_mark_eV": -9.7, "upper_mark_eV": -2.0}, "O 2p": {"electrons_per_atom": 4.7, "centre_eV": -4.36, "lower_mark_eV": -8.5, "upper_mark_eV": -1.6}, "N 2p": {"electrons_per_atom": 3.3, "centre_eV": -4.95, "lower_mark_eV": -8.2, "upper_mark_eV": -0.7}, "H 1s": {"electrons_per_atom": 0.7, "centre_eV": -6.32, "lower_mark_eV": -10.1, "upper_mark_eV": -3.7}}, "shares_within_0.3_eV_of_the_valence_band_top_percent": {"N 2p": 44, "Cu 3d": 41, "O 2p": 5, "C 2p": 4, "H 1s": 1, "the rest": 6}, "shares_within_0.3_eV_of_the_conduction_band_bottom_percent": {"Cu 3d": 56, "N 2p": 20, "O 2p": 15, "C 2p": 3, "the rest": 6}, "shares_of_the_highest_filled_state_percent": {"N 2p": 45, "Cu 3d": 41, "C 2p": 6, "O 2p": 3, "H 1s": 1, "the rest": 5}, "shares_of_the_lowest_empty_state_percent": {"Cu 3d": 52, "N 2p": 31, "O 2p": 11, "C 2p": 2, "the rest": 4}, "other_spins_edge_below_the_valence_band_top_eV": 0.21, "other_spins_edge_above_the_conduction_band_bottom_eV": 1.51, "top_and_bottom_have_opposite_spins": false}, "structure": {"cell": {"a": 6.194, "b": 9.421, "c": 12.386}, "sites": [["Cu", "4a", 0.1851, 0.199, 0.4876], ["C", "4a", 0.0083, 0.5447, 0.489], ["C", "4a", 0.052, 0.6114, 0.702], ["C", "4a", 0.065, 0.6465, 0.8196], ["C", "4a", 0.1061, 0.0189, 0.8354], ["C", "4a", 0.1698, 0.6386, 0.5192], ["C", "4a", 0.1949, 0.6705, 0.6278], ["O", "4a", 0.0945, 0.1111, 0.6229], ["O", "4a", 0.2327, 0.7109, 0.8501], ["N", "4a", 0.1121, 0.6785, 0.0731], ["N", "4a", 0.1326, 0.6703, 0.1697], ["N", "4a", 0.1253, 0.984, 0.9395], ["N", "4a", 0.1549, 0.6596, 0.2611], ["H", "4a", -0.0134, 0.5141, 0.4054], ["H", "4a", 0.2177, 0.9696, 0.7795], ["H", "4a", 0.177, 0.2602, 0.1556], ["H", "4a", 0.2248, 0.3171, 0.9582]], "relaxed_in": "r²SCAN+rVV10", "starting_structure": "a measured one from the Crystallography Open Database"}, "ground_state": {"method": "r²SCAN+rVV10", "program": "our DFT code", "energy_above_hull_meV_per_atom": 315, "magnetic_order": "ferromagnetic", "kind_of_order_is_decided_in_this_method": false}, "notes_on_the_results": {"notes": ["What a shell has below the lowest energy that is counted, as in the 2s bands of N, O and F, is left out, so its count can be short. That limit may run through a band here, so the marks and centres of H 1s may depend on it.", "The remaining notes are on the crystal's structure and ground state.", "Its volume ends 6% smaller than in the measured structure from which it began.", "The magnetic order is undecided, since the lowest states are too close to rank with confidence."]}, "run_times": {"this_property": ["Our DFT code, r²SCAN+rVV10 single point with density of states (68 atoms, 36 k-points, 270-point k-mesh for the density of states, spin-polarised): 8.7 min on 16 vCPUs (AMD EPYC)."]}}